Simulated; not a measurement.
{"formula": "Ag2HPO4", "space_group": "P3_112", "property": "relaxed structure and formation energy", "method": {"name": "r²SCAN", "program": "dft", "known_error": "On oxides and halides in our tests, it missed measured formation enthalpies by 0.07 eV per atom and volumes by 1% on average. Its competing phases and elements may have used one too. Put on one zero, their energies agreed within 0.13 meV per atom in nine of ten, but about one magnetic run in fifty ended in another state."}, "notes": ["The hull is built from a list of measured and predicted phases of these elements, in the same method. Most of those were relaxed by a learned potential and then loosely by DFT, which in a few left the potential's cell as it was.", "In our tests the cohesive energies of 22 transition metals missed by 0.4 eV per atom on average, and a compound carries its elements' errors in proportion.", "A label such as Ag1 counts that element's sites, in the structure's order.", "The formation energy is relative to fcc Ag, H₂ molecules, black P (measured enthalpies usually start from red P or else from white P, which lies higher) and O₂ molecules.", "Our list of phases has no other structure of this formula, so none was compared.", "r²SCAN puts Cu's and Ag's filled d levels too high, so such a compound's gap is typically 0.8 to 1.5 eV too narrow, and can close."], "structure": {"cell": {"a": 6.319, "c": 8.628}, "sites": [["Ag", "3a", 0.0695, 0.9305, "1/3"], ["Ag", "3a", 0.8003, 0.1997, "1/3"], ["H", "3b", 0.352, 0.648, "5/6"], ["P", "3a", 0.4923, 0.5077, "1/3"], ["O", "6c", 0.1778, 0.4687, 0.8819], ["O", "6c", 0.4065, 0.1466, 0.7466]], "relaxed_in": "r²SCAN", "before_relaxation": {"source": "a measured one from the Crystallography Open Database", "space_group": "P3_112", "cell": {"a": 6.19, "c": 9.015}, "sites": [["Ag", "3a", 0.0818, 0.9182, "1/3"], ["Ag", "3a", 0.7949, 0.2051, "1/3"], ["H", "3b", 0.38, 0.62, "5/6"], ["P", "3a", 0.4913, 0.5087, "1/3"], ["O", "6c", 0.1859, 0.4609, 0.8914], ["O", "6c", 0.4123, 0.1456, 0.748]]}}, "values": {"formation_energy_eV_per_atom": -1.356, "energy_above_hull_meV_per_atom": 4, "cohesive_energy_eV_per_atom": 4.21, "band_gap_eV": 1.75, "gap_is_direct": false, "least_direct_gap_eV": 1.88, "density_g_per_cm3": 5.21, "volume_Å3_per_atom": 12.43, "magnetic_order": "none", "dimensions_of_bonding": 3, "is_polar": false, "nearest_neighbours_Å": {"H–O": 1.19, "P–O": 1.54, "Ag–O": 2.22}, "neighbours": {"Ag1": "4 O (2 at 2.22 and 2 at 2.61 Å, the nearest two 178° apart) and 3 Ag (1 at 2.95 and 2 at 3.16 Å) [AgO₄, with angles of 84, 93, 94 and 178°; 2 more O at 3.13 Å]", "Ag2": "6 O (2 at 2.22, 2 at 2.78 and 2 at 2.88 Å, the nearest two 178° apart) and 1 Ag at 2.95 Å [2 more O at 3.44 Å]", "H": "2 O at 1.19 Å (177° apart)", "P": "4 O (2 at 1.54 and 2 at 1.55 Å)", "O1": "1 H at 1.19 Å, 1 P at 1.55 Å and 2 Ag at 2.61 and 2.88 Å", "O2": "1 P at 1.54 Å and 3 Ag (2 at 2.22 and 1 at 2.78 Å)"}, "lowest_mixture_of_other_formulas": [{"formula": "Ag3PO4", "space_group": "C2/c", "share_of_atoms": 0.667, "formation_energy_eV_per_atom": -1.234, "structure_is_by_analogy": true}, {"formula": "H3PO4", "space_group": "P2_1/c", "share_of_atoms": 0.333, "formation_energy_eV_per_atom": -1.61, "structure_is_from": "the Materials Project"}], "energy_above_that_mixture_meV_per_atom": 4}, "measured": ["Measured at an unlisted temperature: a = 6.190 Å and c = 9.015 Å (Tordjman et al., Acta Crystallographica B, 1978; COD 1008168). The relaxed volume is 0.3% smaller. In the measured cell, the relaxed fractional coordinates put every atom but H within 0.14 Å of its measured place, and every H within 0.30 Å. A measured place of H is often rough, above all where it was found with X-rays, which hardly see H and put it too near the atom that it is bonded to.", "Measured: volume 12.46 Å³/atom (diffraction)."], "notes_on_the_results": {"notes": ["DFT reaches this structure both by itself and after a learned potential has taken the relaxation's first steps. No distortion of lower symmetry was looked for, except any that an order of spins or orbitals brings, so the crystal may be unstable against one.", "Through its 4 O, Ag1 shares edges with 2 Ag, and corners with 2 Ag (Ag–O–Ag 107°) and 4 P. Through its 6 O, Ag2 shares edges with 4 Ag and 1 P, and corners with 2 Ag (Ag–O–Ag 107°) and 4 P. Through its 4 O, P shares an edge with 1 Ag, and corners with 8 Ag.", "The Ag₃PO₄ in the mixture lies 12 meV per atom below a measured form, which is in space group P-43n (COD 1007043).", "The relaxed crystal is itself among the listed phases, one from the Materials Project, and the Materials Project or the COD lists a sample in its space group.", "No moments survive from a start with parallel spins.", "The band gap is indirect, from a point near k = (0.67, −0.33, 0.4) to Γ. The least direct gap lies at Γ. Here k is in the reciprocal axes of the conventional cell."]}, "run_times": {"relaxation_and_ground_state": ["r²SCAN single point, 3 runs (24 atoms): from 27 s (48 k-points, spin-polarised) to 51 s (180 k-points) on 4 vCPUs (AMD EPYC), summing to 1.8 min.", "r²SCAN relaxation (24 atoms, 48 k-points, 7 steps): 10 s on 16 vCPUs (AMD EPYC).", "r²SCAN relaxation (24 atoms, 24 k-points, 6 steps): 26 s on 4 vCPUs (AMD EPYC).", "r²SCAN single point with band energies, 2 runs (24 atoms, 48 k-points): 12 s (bands at 34 k-points) and 22 s (bands at 51 k-points) on 16 vCPUs (AMD EPYC).", "r²SCAN single point with band energies (24 atoms, 48 k-points, bands at 12 k-points): 30 s on 4 vCPUs (AMD EPYC).", "Together these used 23 vCPU-minutes."]}}